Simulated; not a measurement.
{"formula": "C17H13CoN2Se2", "space_group": "P-1", "property": "relaxed structure and formation energy", "method": {"name": "r²SCAN+rVV10", "program": "dft", "known_error": "On molecular and organic crystals with hydrogen in our tests, none with a Hubbard U, it put 14 formation energies 0.1 eV per atom below their measured enthalpies, and made volumes 5% too small, on average. Its competing phases and elements may have used any of our builds. Put on one zero, their energies agreed within 0.13 meV per atom in nine of ten, but about one magnetic run in fifty ended in another state."}, "notes": ["The hull is built from a list of measured and predicted phases of these elements, in the same method. Most of those were relaxed by a learned potential and then loosely by DFT, which in a few left the potential's cell as it was.", "In our tests the cohesive energies of 22 transition metals missed by 0.4 eV per atom on average, and a compound carries its elements' errors in proportion.", "The formation energy leaves out zero-point energy, which matters with so much hydrogen.", "The cohesive energy is relative to free atoms, and not to free molecules.", "An organic compound can lie far above the hull and still keep, since its bonds change only over high barriers.", "The groups are judged by their atoms' distances, and leave out bonds to metals.", "A label such as N1 counts that element's sites, in the structure's order.", "Our list of phases has no other structure of this formula, so none was compared."], "caution": "Some of these results are doubtful; see the notes after them.", "values": {"formation_energy_eV_per_atom": 0.069, "energy_above_hull_meV_per_atom": 248, "cohesive_energy_eV_per_atom": 5.11, "band_gap_eV": 1.5, "gap_is_direct": false, "least_direct_gap_eV": 1.53, "density_g_per_cm3": 2.08, "volume_Å3_per_atom": 10.52, "magnetic_order": "none", "covalent_groups_of_non_metals_per_formula_unit": {"C12H8N2Se2": 1, "C5H5": 1}, "dimensions_of_bonding": 0, "is_polar": false, "nearest_neighbours_Å": {"H–C": 1.08, "N–C": 1.33, "C–C": 1.35, "C–Se": 1.89, "Co–C": 2.05}, "neighbours": {"N1 and N2": "2 C at 1.33 to 1.34 Å (118° apart)", "H1, H2, H3, H4, H5, H6, H7, H8, H9, H10, H11, H12 and H13": "1 C at 1.08 to 1.09 Å", "Co": "5 C at 2.05 to 2.09 Å and 3 Se (1 at 2.33, 1 at 2.34 and 1 at 2.36 Å)", "C1 and C12": "1 N at 1.34 Å and 2 C at 1.40 to 1.48 Å", "C2, C4, C5, C7, C9 and C15": "1 H at 1.08 to 1.09 Å and 2 C at 1.38 to 1.41 Å (C–C–C 118 to 119°)", "C3, C8, C10, C16 and C17": "1 H at 1.08 Å, 2 C at 1.42 to 1.43 Å (C–C–C 107 to 109°) and 1 Co at 2.05 to 2.09 Å", "C6 and C14": "2 C at 1.35 to 1.48 Å (123 to 125° apart) and 1 Se at 1.89 to 1.94 Å", "C11 and C13": "1 H at 1.09 Å, 1 N at 1.33 to 1.34 Å and 1 C at 1.39 Å (N–C–C 124°)", "Se1": "1 C at 1.89 Å and 1 Co at 2.34 Å (C–Se–Co 102°)", "Se2": "1 C at 1.94 Å and 2 Co at 2.33 and 2.36 Å"}, "shortest_distances_of_other_pairs_Å": {"Co–Co": 3.37}, "lowest_mixture_of_other_formulas": [{"formula": "C", "share_of_atoms": 0.436}, {"formula": "CH4", "space_group": "I-43m", "share_of_atoms": 0.25, "formation_energy_eV_per_atom": -0.258, "structure_is_from": "the Materials Project"}, {"formula": "NH3", "space_group": "P2_13", "share_of_atoms": 0.229, "formation_energy_eV_per_atom": -0.365, "structure_is_from": "the Materials Project"}, {"formula": "CoSe2", "space_group": "Pnnm", "share_of_atoms": 0.086, "formation_energy_eV_per_atom": -0.363, "structure_is_from": "the Materials Project"}], "energy_above_that_mixture_meV_per_atom": 248}, "structure": {"cell": {"a": 8.075, "b": 9.096, "c": 10.771, "alpha": 85.94, "beta": 68.96, "gamma": 87.48}, "sites": [["N", "2i", 0.0905, 0.3083, 0.1653], ["N", "2i", 0.3305, 0.6039, 0.9313], ["H", "2i", 0.0079, 0.9554, 0.5856], ["H", "2i", 0.0773, 0.4176, 0.6528], ["H", "2i", 0.1043, 0.9641, 0.0886], ["H", "2i", 0.1493, 0.9208, 0.8534], ["H", "2i", 0.2106, 0.182, 0.5071], ["H", "2i", 0.2102, 0.7693, 0.2216], ["H", "2i", 0.3113, 0.9803, 0.3013], ["H", "2i", 0.2097, 0.4085, 0.8499], ["H", "2i", 0.3302, 0.3381, 0.0138], ["H", "2i", 0.3614, 0.5457, 0.1104], ["H", "2i", 0.4209, 0.0267, 0.6149], ["H", "2i", 0.4214, 0.1687, 0.8278], ["H", "2i", 0.4844, 0.1281, 0.0909], ["Co", "2i", 0.4374, 0.3408, 0.5924], ["C", "2i", 0.0027, 0.7727, 0.7243], ["C", "2i", 0.0734, 0.1081, 0.3265], ["C", "2i", 0.1655, 0.3334, 0.6713], ["C", "2i", 0.1648, 0.8621, 0.0455], ["C", "2i", 0.251, 0.072, 0.2617], ["C", "2i", 0.1897, 0.7271, 0.6564], ["C", "2i", 0.1881, 0.8378, 0.9153], ["C", "2i", 0.2339, 0.2071, 0.5959], ["C", "2i", 0.2258, 0.7555, 0.119], ["C", "2i", 0.2341, 0.3275, 0.7764], ["C", "2i", 0.2595, 0.27, 0.1027], ["C", "2i", 0.2689, 0.7055, 0.861], ["C", "2i", 0.3083, 0.6296, 0.057], ["C", "2i", 0.2992, 0.6805, 0.722], ["C", "2i", 0.3463, 0.1533, 0.1462], ["C", "2i", 0.3468, 0.1262, 0.6517], ["C", "2i", 0.3472, 0.2013, 0.7641], ["Se", "2i", 0.2599, 0.72, 0.4697], ["Se", "2i", 0.4819, 0.4231, 0.3729]], "relaxed_in": "r²SCAN+rVV10", "before_relaxation": {"source": "a measured one from the Crystallography Open Database", "space_group": "P-1", "cell": {"a": 8.145, "b": 9.515, "c": 10.628, "alpha": 85.33, "beta": 70.87, "gamma": 89.53}, "sites": [["N", "2i", 0.0872, 0.3095, 0.1917], ["N", "2i", 0.325, 0.6098, 0.9296], ["H", "2i", 0.051, 0.936, 0.5681], ["H", "2i", 0.0922, 0.4086, 0.6717], ["H", "2i", 0.1314, 0.9461, 0.0615], ["H", "2i", 0.1725, 0.9017, 0.8401], ["H", "2i", 0.191, 0.2084, 0.5294], ["H", "2i", 0.2203, 0.7765, 0.1976], ["H", "2i", 0.2291, 0.9877, 0.3383], ["H", "2i", 0.2313, 0.3852, 0.8509], ["H", "2i", 0.3329, 0.3159, 0.0637], ["H", "2i", 0.3382, 0.5728, 0.1118], ["H", "2i", 0.3917, 0.0638, 0.616], ["H", "2i", 0.4197, 0.1739, 0.8181], ["H", "2i", 0.4227, 0.1102, 0.1543], ["Co", "2i", 0.4352, 0.3493, 0.5969], ["C", "2i", 0.0214, 0.7682, 0.6994], ["C", "2i", 0.0282, 0.1146, 0.3558], ["C", "2i", 0.1712, 0.3384, 0.6825], ["C", "2i", 0.1816, 0.8606, 0.0279], ["C", "2i", 0.1941, 0.0712, 0.2994], ["C", "2i", 0.2012, 0.7183, 0.6402], ["C", "2i", 0.2039, 0.8339, 0.8984], ["C", "2i", 0.2235, 0.2258, 0.6049], ["C", "2i", 0.233, 0.7608, 0.1078], ["C", "2i", 0.247, 0.3235, 0.7821], ["C", "2i", 0.2539, 0.263, 0.1383], ["C", "2i", 0.2738, 0.7073, 0.8521], ["C", "2i", 0.3021, 0.6403, 0.0558], ["C", "2i", 0.3045, 0.6774, 0.7132], ["C", "2i", 0.3078, 0.143, 0.1916], ["C", "2i", 0.3363, 0.1469, 0.6517], ["C", "2i", 0.3521, 0.207, 0.7644], ["Se", "2i", 0.2683, 0.7001, 0.455], ["Se", "2i", 0.4846, 0.421, 0.3718]]}}, "measured": ["Measured at 298 K: a = 8.145 Å, b = 9.515 Å, c = 10.628 Å, α = 85.33°, β = 70.87° and γ = 89.53° (Nomura, Dalton transactions, 2011; COD 7014649). The relaxed volume is 5.0% smaller. In the measured cell, the relaxed fractional coordinates put the farthest atom 0.70 Å from its measured place."], "notes_on_the_results": {"notes": ["DFT reaches this structure both by itself and after a learned potential has taken the relaxation's first steps. No distortion of lower symmetry was looked for, except any that an order of spins or orbitals brings, so the crystal may be unstable against one.", "The crystal's relaxation moved far from the starting structure.", "Its volume ends 5% smaller than in the measured structure from which it began. The calculation leaves out thermal and zero-point expansion.", "Through its 3 Se, Co shares an edge with 1 Co. That count leaves out N and C.", "The strongest bonds, judged by their lengths, form separate Co₂C₃₄N₄H₂₆Se₄ groups, and the shortest contact between those is H–H at 2.01 Å. Between atoms other than H it is C–C at 3.25 Å.", "The formation energy is relative to N₂ molecules, H₂ molecules, ferromagnetic fcc Co (lower in r²SCAN+rVV10 than its usual form), graphite and trigonal Se.", "No moments survive from a start with parallel spins.", "The band gap is indirect, from Γ to the zone-boundary point k = (0, 0.5, 0.5). The least direct gap lies at a point near k = (−0.09, 0.27, 0.2). Here k is in the reciprocal axes of the conventional cell.", "In our tests on crystals of molecules, so narrow a gap in r²SCAN+rVV10 was typically 40 to 50% narrower than HSE06's."]}, "run_times": {"relaxation_and_ground_state": ["The learned potential PET-OMat, first guess at the structure, which DFT may not use (70 atoms): 53 s on 4 vCPUs (Intel Xeon).", "r²SCAN+rVV10 single point, 4 runs (70 atoms, 12 k-points, spin-polarised): 15 to 40 s each on 16 vCPUs, summing to 1.7 min.", "r²SCAN+rVV10 relaxation, 4 runs (70 atoms): from 8 s (18 k-points, 2 steps) to 1.8 min (12 k-points, 17 steps) on 16 vCPUs, summing to 3.4 min.", "r²SCAN+rVV10 single point with band energies, 3 runs (70 atoms, 18 k-points): from 12 s (bands at 15 k-points) to 24 s (bands at 69 k-points) on 16 vCPUs (AMD EPYC), summing to 49 s.", "Together these used 98 vCPU-minutes."]}}